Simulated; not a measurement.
{"formula": "SrHfO3", "space_group": "Imma", "property": "effective masses", "method": {"name": "r²SCAN without spin–orbit coupling or phonons, as the bare bands' conductivity masses, averaged over each edge's carriers at 300 K", "program": "The DFT code and BoltzTraP2 26.3.1", "known_error": "In our tests against HSE06 with spin–orbit coupling, r²SCAN's mean masses were 8% off for the electrons of 12 semiconductors and 13% off for the holes of nine, which were mostly too light."}, "notes": ["A carrier's mass is the harmonic mean over directions.", "The distance to the next band is the least at one k-point, among the states within 0.1 eV of the edge.", "Coordinates of k are in the reciprocal axes of the conventional cell.", "The remaining notes are on the crystal's structure and ground state.", "The gap in r²SCAN is typically 20 to 30% too narrow, by our tests."], "values": {"electron_mass_mₑ": 0.61, "electron_masses_by_direction_mₑ": {"along a": 0.42, "along c": 0.48, "along b": 2.3}, "electron_density_of_states_mass_mₑ": 0.75, "effective_density_of_conduction_states_at_300_K_per_cm3": 1.6e+19, "conduction_bottom_at": "Γ", "distance_to_the_next_conduction_band_eV": 0.18, "hole_mass_mₑ": 2.4, "hole_masses_by_direction_mₑ": {"along a": 1.8, "along c": 1.8, "along b": 6.8}, "hole_density_of_states_mass_mₑ": 5.1, "effective_density_of_valence_states_at_300_K_per_cm3": 2.9e+20, "valence_top_at": "zone-boundary point k = (0, 1, 0)", "distance_to_the_next_valence_band_eV": 0.0}, "structure": {"cell": {"a": 5.791, "b": 8.135, "c": 5.809}, "sites": [["Sr", "4e", 0, 0.25, 0.4912], ["Hf", "4a", 0, 0, 0], ["O", "4e", 0, 0.25, 0.9233], ["O", "8g", 0.25, 0.0417, 0.25]], "relaxed_in": "r²SCAN", "starting_structure": "a calculated one from the Materials Project"}, "ground_state": {"method": "r²SCAN", "program": "dft", "energy_above_hull_meV_per_atom": 0, "magnetic_order": "none"}, "run_times": {"this_property": ["r²SCAN single point with band energies, 3 runs (10 atoms, 4×4×4 k-mesh): from 7 s (bands at 1 k-point) to 14 s (bands at 64 k-points) on 4 vCPUs (AMD EPYC), summing to 32 s.", "r²SCAN single point with band energies, 4 runs (10 atoms, 4×4×4 k-mesh): from 6 s (bands at 320 k-points) to 13 s (bands at 284 k-points) on 16 vCPUs (AMD EPYC), summing to 41 s.", "BoltzTraP2, band interpolation and Boltzmann transport (10 atoms, 9 bands, 665 irreducible k-points): 31 s on 4 vCPUs (AMD EPYC).", "Together these used 15 vCPU-minutes."]}}